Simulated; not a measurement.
{"case": "Mg in place of Al or In at the interface of In₀.₅Al₀.₅As on InP(001)", "method": "The results below are calculated by density functional theory, and not measured. Each follows the name of its functional. The learned potential PET-MAD relaxed 102 starting structures. From its lowest and displacements of the best, r²SCAN in our DFT code (PAW, 500 eV, Gaussian smearing of 0.1 eV) relaxed 22 to 0.02 eV/Å on a shifted 3×3 k-mesh, and gave the listed sites' values on 7×7. The cell keeps the clean superlattice's size. HSE06, also in our DFT code, ran on the whole cell at r²SCAN's structures. Its value is its difference from r²SCAN on 2×2, added to r²SCAN's. Taking that on 2×2 with another shift instead moves the energies and shifts that are given by up to 0.01 eV. For 4 of HSE06's sites our DFT code warned that a state with a gap or unpaired electrons might lie lower, which wasn't pursued. Band edges are the bulk crystal's in the same functional, placed in the cell by the potential at its atoms. For the lower density, only each region's lowest site, and any undistorted rival of a distorted one, were relaxed again by r²SCAN in a wider cell, with spin where they had it and values on 4×4. The meshes leave a change of under about 0.03 eV between the densities unresolved. A site has spin only where a moment is given. Nothing has spin–orbit coupling.", "check_against_measurements": "Eight partition energies, of B, P and As between Si or Ge and SiGe and of Be and Zn at junctions on GaAs and InP, were compared with values worked out from measured concentrations, after scaling to the measured alloy where that differed. r²SCAN had the preferred side right in all eight and missed them by 0.05 eV (root mean square), and HSE06 by 0.07 eV, against 0.12 eV for guessing no preference. Arsenic was tested only against Ge, and the values on Si are means over two ordered alloys, of which that with 25% Ge gave P no preference. No measurement tested the segregation energies to the interface itself, the shifts, the offsets, any interstitial, any other dopant or host, or any other sort of junction.", "numerical_checks": "In 13 cases at such junctions, r²SCAN single points in VASP came within 0.02 eV of our DFT code's for one segregation energy each and any shift, and a finer k-mesh moved those by up to 0.02 eV. A longer search found no lower site for that energy. In eight more, with Li, Na, Cu, Br, Tl, Pb, Sc and Cd, r²SCAN in VASP came within 0.03 eV.", "limits": "This is one ordered interface at 0 K, with one dopant atom in each cell. It has no steps, dislocations, vacancies, clusters or second phases, which can dominate a real sample, and nothing tests whether so much of the dopant would dissolve.", "interface": "Calculated figures here are r²SCAN's, unless another method is named. The cell is a coherent (001) superlattice of 28 Å of InP and 31 Å of In₀.₅Al₀.₅As, in the zinc-blende structure, at r²SCAN's lattice constant of InP (a = 5.907 Å). The In₀.₅Al₀.₅As is stretched by 0.4% in the plane. The In₀.₅Al₀.₅As is an ordered stand-in for the random alloy, in which every As has two In and two Al neighbours. Its cations have the CuAu order, along an axis in the interface's plane. At both interfaces the InP ends in In, which bonds to As. The atoms and the period were relaxed in r²SCAN from the ideal lattice's sites. No intermixed or stepped interface was tried, and there are no dislocations.", "definitions": "The segregation energy is that of the cell with Mg on the lowest site found at the interface, less that with it on the lowest found in one side's interior, both in place of Al or In. It is negative where the dopant prefers the interface, which reaches from about 4.0 Å under the boundary to 3.0 Å over it. The boundary is the height at which InP, below, meets In₀.₅Al₀.₅As. The energies in sites count from that lowest site at the interface. Every cell is neutral and has one dopant, so in an interior too the dopants form a sheet. Its carriers can pass to the other side, 1 to 2 nm away, so that reference isn't a bulk crystal's at a set Fermi level. The shift is the rise that the dopant gives to the bands of In₀.₅Al₀.₅As against those of InP, from the electrostatic potential at each side's deep atoms, followed along its slope to the boundary. Only one of the cell's two interfaces is doped. An offset is the edge of In₀.₅Al₀.₅As less that of InP. Sites that replace different atoms are compared at the chemical potentials that the crystals InP, InAs and AlAs set. It wasn't tried in place of P or As or as an interstitial, where it may lie lower.", "dopant_density_in_1e14_per_cm2": 1.43, "segregation_energy_eV": {"from the interior of InP": {"r2SCAN": -0.06, "HSE06": -0.07}, "from the interior of In₀.₅Al₀.₅As": {"r2SCAN": 0.01, "HSE06": 0.02}}, "band_offset_shift_eV": {"r2SCAN": null, "HSE06": null}, "lowest_site_at_the_interface": {"relaxed_in": "r2SCAN", "place": "the first atomic layer of InP", "sort": "in place of In", "height_over_the_boundary_A": -0.8, "neighbours": "2 P at 2.51 Å and 2 As at 2.60 Å", "replaces_atom": 75}, "partition_energy_eV": {"inside In₀.₅Al₀.₅As less inside InP": {"r2SCAN": -0.07, "HSE06": -0.09}}, "band_offsets_eV": {"r2SCAN": {"clean": {"valence": 0.15, "conduction": 0.27}}, "HSE06": {"clean": {"valence": 0.19, "conduction": 0.25}}}, "at_a_lower_density_in_r2SCAN": {"dopant_density_in_1e14_per_cm2": 0.72, "segregation_energy_eV": {"from the interior of InP": -0.05, "from the interior of In₀.₅Al₀.₅As": 0.0}, "band_offset_shift_eV": null, "neighbours_at_the_interface": "2 P at 2.52 Å and 2 As at 2.60 Å"}, "sites": [{"relaxed_in": "r2SCAN", "place": "the interior of InP", "sort": "in place of In", "height_over_the_boundary_A": -15.6, "neighbours": "4 P at 2.52 Å", "replaces_atom": 33, "counts_as_the_interface": false, "energy_eV": {"r2SCAN": 0.06, "HSE06": 0.07}}, {"relaxed_in": "r2SCAN", "place": "the seventh atomic layer of InP", "sort": "in place of In", "height_over_the_boundary_A": -9.7, "neighbours": "4 P at 2.52 to 2.53 Å", "replaces_atom": 51, "counts_as_the_interface": false, "energy_eV": {"r2SCAN": 0.06}}, {"relaxed_in": "r2SCAN", "place": "the third atomic layer of InP", "sort": "in place of In", "height_over_the_boundary_A": -3.8, "neighbours": "4 P at 2.52 to 2.53 Å", "replaces_atom": 65, "counts_as_the_interface": true, "energy_eV": {"r2SCAN": 0.03}, "band_offset_shift_eV": {"r2SCAN": null}}, {"relaxed_in": "r2SCAN", "place": "the third atomic layer of InP", "sort": "in place of In", "height_over_the_boundary_A": -3.7, "neighbours": "4 P at 2.52 to 2.54 Å", "replaces_atom": 67, "counts_as_the_interface": true, "energy_eV": {"r2SCAN": 0.01, "HSE06": 0.01}, "band_offset_shift_eV": {"r2SCAN": null, "HSE06": null}}, {"relaxed_in": "r2SCAN", "place": "the first atomic layer of InP", "sort": "in place of In", "height_over_the_boundary_A": -0.9, "neighbours": "2 P at 2.50 Å and 2 As at 2.59 Å", "replaces_atom": 73, "counts_as_the_interface": true, "energy_eV": {"r2SCAN": 0.02}, "band_offset_shift_eV": {"r2SCAN": null}}, {"relaxed_in": "r2SCAN", "place": "the first atomic layer of InP", "sort": "in place of In", "height_over_the_boundary_A": -0.8, "neighbours": "2 P at 2.51 Å and 2 As at 2.60 Å", "replaces_atom": 75, "counts_as_the_interface": true, "energy_eV": {"r2SCAN": 0.0, "HSE06": 0.0}, "band_offset_shift_eV": {"r2SCAN": null, "HSE06": null}}, {"relaxed_in": "r2SCAN", "place": "the interior of In₀.₅Al₀.₅As", "sort": "in place of Al", "height_over_the_boundary_A": 14.0, "neighbours": "4 As at 2.58 Å", "replaces_atom": 115, "counts_as_the_interface": false, "energy_eV": {"r2SCAN": -0.01, "HSE06": -0.02}}, {"relaxed_in": "r2SCAN", "place": "the interior of In₀.₅Al₀.₅As", "sort": "in place of In", "height_over_the_boundary_A": 14.0, "neighbours": "4 As at 2.58 Å", "replaces_atom": 113, "counts_as_the_interface": false, "energy_eV": {"r2SCAN": 0.07}}], "change_in_an_electrons_potential_energy": {"about": "In r²SCAN, with the dopant on that lowest site: the median over the other atoms in slices of 4 Å, against the deep atoms of InP.", "height_over_the_boundary_A": [-26, -22, -19, -14, -10, -6, -2, 2, 6, 10, 14, 18, 22, 26, 29], "eV": [-0.07, -0.06, -0.03, 0.0, 0.06, 0.15, 0.23, 0.16, 0.02, -0.05, -0.08, -0.1, -0.1, -0.1, -0.09]}, "why_null": ["For r²SCAN's shift, HSE06's shift, the lower density's shift and a shift in sites: the doped cell has a partly filled band or bent bands, so that the shift depends on where it's read."], "structures": {"about": "Cartesian positions in Å, both relaxed in r²SCAN. The doped one has the lowest site at the interface, and began from PET-MAD's relaxed structure. Atoms count from 1.", "cell": [[8.3534, 0.0, 0.0], [0.0, 8.3534, 0.0], [0.0, 0.0, 59.0332]], "boundary_z": 28.12, "clean": ["In 0.000 0.000 0.766", "In 4.176 4.177 0.767", "In 4.176 0.000 0.718", "In 0.000 4.177 0.719", "P 2.099 0.019 2.221", "P 6.276 4.196 2.221", "P 6.253 -0.020 2.221", "P 2.077 4.157 2.221", "In 2.088 2.088 3.719", "In 6.265 6.265 3.718", "In 2.088 6.265 3.680", "In 6.264 2.088 3.680", "P 4.185 2.090 5.176", "P 0.009 6.267 5.176", "P 4.167 6.262 5.176", "P -0.010 2.085 5.176", "In 0.000 -0.001 6.655", "In 4.176 4.176 6.655", "In 4.176 -0.001 6.650", "In 0.000 4.176 6.650", "P 2.089 0.001 8.129", "P 6.266 4.178 8.129", "P 6.264 -0.003 8.129", "P 2.087 4.174 8.129", "In 2.088 2.087 9.608", "In 6.265 6.264 9.608", "In 2.088 6.264 9.604", "In 6.265 2.088 9.604", "P 4.177 2.088 11.083", "P 0.001 6.264 11.083", "P 4.176 6.264 11.083", "P -0.001 2.087 11.083", "In 0.000 -0.001 12.560", "In 4.176 4.176 12.560", "In 4.176 -0.001 12.559", "In 0.000 4.176 12.560", "P 2.088 -0.001 14.036", "P 6.265 4.176 14.036", "P 6.265 -0.001 14.036", "P 2.088 4.176 14.036", "In 2.088 2.087 15.513", "In 6.265 6.264 15.513", "In 2.088 6.264 15.513", "In 6.265 2.087 15.513", "P 4.176 2.086 16.990", "P -0.001 6.263 16.990", "P 4.177 6.265 16.990", "P 0.000 2.088 16.990", "In 0.000 -0.001 18.464", "In 4.176 4.176 18.464", "In 4.176 -0.001 18.468", "In 0.000 4.176 18.468", "P 2.086 -0.002 19.943", "P 6.263 4.175 19.943", "P 6.267 0.000 19.943", "P 2.090 4.177 19.943", "In 2.088 2.088 21.418", "In 6.264 6.264 21.417", "In 2.088 6.264 21.422", "In 6.265 2.088 21.422", "P 4.174 2.079 22.897", "P -0.003 6.255 22.897", "P 4.179 6.274 22.897", "P 0.002 2.097 22.897", "In -0.001 0.000 24.354", "In 4.176 4.176 24.354", "In 4.176 0.000 24.392", "In -0.001 4.176 24.392", "P 2.068 -0.012 25.852", "P 6.245 4.165 25.852", "P 6.284 0.011 25.852", "P 2.107 4.188 25.852", "In 2.088 2.088 27.306", "In 6.265 6.265 27.306", "In 2.088 6.265 27.354", "In 6.265 2.089 27.354", "As 4.153 1.977 28.913", "As -0.024 6.154 28.913", "As 4.200 6.378 28.913", "As 0.023 2.201 28.913", "In -0.002 0.001 30.344", "In 4.175 4.177 30.344", "Al 4.175 0.001 30.388", "Al -0.001 4.178 30.387", "As 2.166 -0.110 31.831", "As 6.343 4.067 31.831", "As 6.185 0.112 31.831", "As 2.008 4.288 31.831", "In 2.087 2.089 33.275", "In 6.264 6.266 33.275", "Al 2.087 6.266 33.315", "Al 6.264 2.090 33.315", "As 4.255 1.998 34.761", "As 0.078 6.175 34.761", "As 4.096 6.358 34.762", "As -0.080 2.182 34.761", "In -0.001 0.002 36.224", "In 4.175 4.178 36.224", "Al 4.176 0.001 36.229", "Al -0.001 4.178 36.229", "As 2.175 -0.090 37.692", "As 6.352 4.086 37.692", "As 6.176 0.093 37.692", "As 1.999 4.270 37.692", "In 2.087 2.089 39.155", "In 6.264 6.266 39.155", "Al 2.087 6.266 39.159", "Al 6.264 2.089 39.159", "As 4.264 2.000 40.622", "As 0.087 6.177 40.622", "As 4.087 6.356 40.622", "As -0.089 2.179 40.622", "In -0.001 0.001 42.087", "In 4.175 4.178 42.088", "Al 4.176 0.002 42.088", "Al -0.001 4.178 42.088", "As 2.177 -0.088 43.553", "As 6.353 4.088 43.553", "As 6.175 0.091 43.553", "As 1.998 4.267 43.553", "In 2.087 2.090 45.018", "In 6.264 6.266 45.018", "Al 2.087 6.266 45.018", "Al 6.264 2.089 45.018", "As 4.265 2.001 46.483", "As 0.089 6.177 46.483", "As 4.086 6.354 46.484", "As -0.090 2.177 46.484", "In -0.001 0.000 47.951", "In 4.176 4.177 47.951", "Al 4.176 0.001 47.947", "Al -0.001 4.177 47.947", "As 2.179 -0.087 49.414", "As 6.356 4.089 49.414", "As 6.173 0.089 49.414", "As 1.996 4.266 49.414", "In 2.088 2.089 50.882", "In 6.264 6.266 50.881", "Al 2.088 6.266 50.877", "Al 6.264 2.089 50.877", "As 4.268 2.009 52.344", "As 0.091 6.186 52.344", "As 4.085 6.345 52.344", "As -0.092 2.168 52.344", "In 0.000 0.000 53.831", "In 4.176 4.177 53.831", "Al 4.176 0.000 53.791", "Al -0.001 4.177 53.791", "As 2.198 -0.079 55.275", "As 6.375 4.098 55.275", "As 6.154 0.079 55.275", "As 1.977 4.256 55.275", "In 2.088 2.089 56.762", "In 6.265 6.265 56.762", "Al 2.088 6.265 56.719", "Al 6.265 2.088 56.719", "As 4.288 2.112 58.193", "As 0.112 6.289 58.193", "As 4.064 6.241 58.193", "As -0.112 2.065 58.193"], "doped": ["In -0.017 -0.040 0.811", "In 4.160 4.136 0.811", "In 4.160 -0.040 0.762", "In -0.017 4.137 0.763", "P 2.083 -0.021 2.264", "P 6.260 4.156 2.265", "P 6.237 -0.060 2.265", "P 2.060 4.117 2.265", "In 2.071 2.048 3.765", "In 6.248 6.225 3.765", "In 2.072 6.225 3.726", "In 6.248 2.048 3.727", "P 4.169 2.051 5.222", "P -0.007 6.227 5.222", "P 4.151 6.222 5.222", "P -0.026 2.045 5.222", "In -0.017 -0.040 6.704", "In 4.160 4.136 6.704", "In 4.160 -0.040 6.699", "In -0.017 4.136 6.699", "P 2.073 -0.038 8.178", "P 6.249 4.138 8.177", "P 6.247 -0.043 8.177", "P 2.070 4.134 8.178", "In 2.071 2.048 9.659", "In 6.248 6.224 9.659", "In 2.071 6.225 9.655", "In 6.248 2.048 9.654", "P 4.161 2.048 11.133", "P -0.016 6.224 11.133", "P 4.159 6.224 11.133", "P -0.018 2.047 11.132", "In -0.018 -0.040 12.613", "In 4.160 4.135 12.613", "In 4.160 -0.041 12.613", "In -0.018 4.135 12.613", "P 2.071 -0.040 14.087", "P 6.248 4.136 14.089", "P 6.248 -0.041 14.089", "P 2.071 4.134 14.087", "In 2.071 2.047 15.569", "In 6.247 6.224 15.570", "In 2.071 6.224 15.566", "In 6.247 2.048 15.571", "P 4.158 2.046 17.045", "P -0.016 6.224 17.041", "P 4.157 6.224 17.041", "P -0.017 2.049 17.045", "In -0.016 -0.041 18.524", "In 4.156 4.137 18.524", "In 4.157 -0.044 18.527", "In -0.016 4.138 18.527", "P 2.069 -0.045 20.001", "P 6.245 4.142 19.992", "P 6.248 -0.044 19.992", "P 2.071 4.136 20.001", "In 2.070 2.045 21.485", "In 6.247 6.226 21.486", "In 2.070 6.222 21.492", "In 6.245 2.050 21.467", "P 4.167 2.035 22.940", "P -0.023 6.219 22.957", "P 4.163 6.229 22.957", "P -0.029 2.058 22.939", "In 0.004 -0.028 24.421", "In 4.135 4.122 24.422", "In 4.141 -0.035 24.458", "In -0.001 4.129 24.456", "P 2.055 -0.073 25.905", "P 6.226 4.134 25.903", "P 6.267 -0.043 25.904", "P 2.083 4.170 25.904", "In 2.071 2.048 27.285", "In 6.245 6.221 27.401", "Mg 2.065 6.225 27.353", "In 6.248 2.046 27.391", "As 4.124 1.942 28.947", "As 0.008 6.087 28.935", "As 4.126 6.352 28.933", "As 0.019 2.147 28.949", "In -0.019 -0.079 30.343", "In 4.160 4.167 30.342", "Al 4.177 -0.055 30.401", "Al -0.035 4.144 30.405", "As 2.153 -0.152 31.852", "As 6.314 4.016 31.865", "As 6.179 0.076 31.864", "As 1.991 4.240 31.855", "In 2.072 2.044 33.284", "In 6.249 6.223 33.282", "Al 2.074 6.222 33.326", "Al 6.247 2.045 33.343", "As 4.235 1.950 34.790", "As 0.063 6.133 34.782", "As 4.083 6.314 34.783", "As -0.092 2.141 34.789", "In -0.016 -0.042 36.240", "In 4.160 4.135 36.240", "Al 4.160 -0.046 36.251", "Al -0.015 4.138 36.249", "As 2.158 -0.134 37.717", "As 6.336 4.044 37.715", "As 6.162 0.049 37.716", "As 1.985 4.229 37.716", "In 2.072 2.048 39.176", "In 6.248 6.223 39.176", "Al 2.071 6.223 39.184", "Al 6.249 2.047 39.181", "As 4.248 1.958 40.647", "As 0.070 6.134 40.649", "As 4.072 6.314 40.649", "As -0.104 2.137 40.647", "In -0.017 -0.040 42.113", "In 4.160 4.135 42.114", "Al 4.160 -0.041 42.114", "Al -0.017 4.136 42.115", "As 2.160 -0.130 43.581", "As 6.337 4.046 43.581", "As 6.159 0.049 43.581", "As 1.982 4.225 43.581", "In 2.071 2.048 45.048", "In 6.248 6.224 45.048", "Al 2.071 6.225 45.048", "Al 6.248 2.047 45.048", "As 4.249 1.960 46.515", "As 0.072 6.137 46.514", "As 4.070 6.313 46.514", "As -0.107 2.136 46.515", "In -0.017 -0.040 47.984", "In 4.159 4.136 47.984", "Al 4.159 -0.040 47.979", "Al -0.017 4.136 47.979", "As 2.163 -0.128 49.448", "As 6.339 4.049 49.447", "As 6.156 0.048 49.448", "As 1.979 4.224 49.448", "In 2.071 2.048 50.918", "In 6.248 6.225 50.918", "Al 2.071 6.225 50.912", "Al 6.248 2.048 50.912", "As 4.251 1.969 52.381", "As 0.075 6.146 52.381", "As 4.068 6.304 52.381", "As -0.109 2.127 52.381", "In -0.017 -0.040 53.870", "In 4.160 4.137 53.870", "Al 4.160 -0.040 53.828", "Al -0.017 4.137 53.828", "As 2.182 -0.118 55.314", "As 6.359 4.058 55.314", "As 6.137 0.038 55.314", "As 1.961 4.215 55.314", "In 2.071 2.048 56.804", "In 6.248 6.225 56.804", "Al 2.072 6.225 56.759", "Al 6.248 2.048 56.759", "As 4.272 2.072 58.235", "As 0.096 6.249 58.235", "As 4.048 6.201 58.235", "As -0.129 2.024 58.234"]}, "run_times": ["r²SCAN relaxation in our DFT code, 23 runs (160 atoms): 196 to 671 s each on 16 vCPUs (AMD EPYC, Intel Xeon).", "search of the dopant's sites with the learned potential PET-MAD (160 atoms): 183 s on 16 vCPUs (AMD EPYC).", "r²SCAN single point in our DFT code, 12 runs (2 to 160 atoms): 5 to 123 s each on 16 vCPUs (AMD EPYC).", "r²SCAN single point in our DFT code, 17 runs (160 atoms): 158 to 427 s each on 32 vCPUs (AMD EPYC).", "HSE06 single point in our DFT code, 10 runs (160 atoms): 152 to 236 s each on 32 vCPUs (AMD EPYC).", "HSE06 single point in our DFT code, 2 runs (2 atoms): 9 to 10 s each on 16 vCPUs (AMD EPYC).", "HSE06 single point in our DFT code, 3 runs (160 atoms): 6,332 to 13,469 s each on 60 vCPUs (AMD EPYC, Intel Xeon).", "r²SCAN relaxation in our DFT code, 4 runs (320 atoms): 171 to 509 s each on 32 vCPUs (AMD EPYC).", "r²SCAN single point in our DFT code, 4 runs (320 atoms): 404 to 906 s each on 60 vCPUs (AMD EPYC, Intel Xeon).", "r²SCAN band edges of a bulk crystal in our DFT code, 4 runs (2 to 8 atoms): 5 to 17 s each on 16 vCPUs (AMD EPYC).", "HSE06 band edges of a bulk crystal in our DFT code, 2 runs (2 to 8 atoms): 9 to 32 s each on 16 vCPUs (AMD EPYC)."]}